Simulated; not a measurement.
{"title": "Selective deposition: MoCl₅ [molybdenum pentachloride] on a layer of the inhibitor AcOH [acetic acid] on bare Mo(110)", "layer": {"each_molecule_binds_by": "AcOH → C₂H₃O* + O* + ½ H₂", "molecules_in_the_full_cell": 6, "molecules_per_nm2": 3.9, "note": "The layer is taken as given here, whether or not it would form and last at a process's temperature."}, "notation": "A star marks what is bound to the surface, and an inhibitor's group is written as its formula in square brackets.", "series": [{"series": "Selective deposition: MoCl₅ [molybdenum pentachloride] on a layer of AcOH [acetic acid] on each surface", "what_changes": "the surface"}, {"series": "Selective deposition: each precursor on a layer of AcOH [acetic acid] on bare Mo(110)", "what_changes": "the precursor"}, {"series": "Selective deposition: MoCl₅ [molybdenum pentachloride] on a layer of each inhibitor on bare Mo(110)", "what_changes": "the inhibitor"}], "method": {"slab": "The slab was cut from the bulk crystal, with 4 atomic layers. The lowest 2 are held at the bulk's places. Its pattern was then repeated in a wider cell. Learned potentials proposed the layer's packing. For this record DFT relaxed all but the 44 held atoms of the slab's 130 (Mo₈₈C₁₂H₁₈O₁₂), in a periodic cell of 12.96 by 13.34 Å at 117° (1.54 nm²) that is 27.5 Å high. Those atoms and that height are the full layer's.", "dft": "Plane-wave PAW DFT, with a cutoff of 540 eV (around which the plane waves fade out), a 2×2 mesh of k-points shifted from Γ by 0.5 and 0.5 of a step, Gaussian smearing of 0.2 eV and a dipole correction. Each gas is one molecule in a box, at the same cutoff. Structures were converged on r²SCAN+rVV10's own forces, to 0.05 eV/Å, or at worst 0.1, unless a doubt says otherwise, by our optimiser, in which a learned potential only chooses the next point. Each energy is then a single point with a search for lower electronic states, magnetic ones included. The values in optB88-vdW and rev-vdW-DF2 are such single points on r²SCAN+rVV10's structures, and not those methods' own minima or saddles.", "search": "The structures were proposed by the potential PET-MAD (PET-MAD-S 1.6, learned from r²SCAN without spin), with D3(BJ) added. For binding, the whole precursor was dropped on the layer from up to 32 starts, and the lowest were briefly annealed with the layer. A reaction's own start counts as bound too, unless the potential's way in to it has a hump that would hinder it. A lower start behind such a hump is noted, or listed as a reaction if it binds by over 1.8 eV. Each search's energies count from the lowest, in DFT, of a few forms of the layer alone, among them any lower one that it had itself made. These reactions were searched, unless a note says otherwise: the sort that is fastest on the clean face and up to two others, at the roomiest places that the layer leaves, and the likeliest of a few sorts of attack on the inhibitor. For each, the precursor was lowered into the layer from up to 32 starts, held with its bonds half made, and annealed. The lowest structures were climbed to saddles, or scanned along those bonds. Where the top was low, the precursor was also drawn back out by stages, to look for a higher point on its way in. DFT then converged the best path's top and its products, but didn't follow the path between them. A saddle has a negative curvature in DFT along the reacting bonds, and may have soft unstable motions besides. Where none was reached, the top is a structure that springs held, without the springs' energy, which can lie above or below the true saddle. Where the way in has a top too, the values are for the one whose free energy at 500 K is estimated to be higher, and each rate takes whichever is higher by its own method and temperature. A second learned potential also annealed some of the best structures, and its structure is used where DFT found that clearly lower. A lower pose or path, or another reaction altogether, may exist.", "warnings": "The optimiser's points go through the program's interface for dynamics, which can warn of a trajectory's energy whenever the search jumps to an unrelated structure. A real change of electronic state at a given structure shows against its single point, and is then listed as a doubt.", "states": "All of these are r²SCAN+rVV10's, unless a key names another method. An atom's number is its place in the cell, and a bonded neighbour is any atom within about 1.3 times the sum of the covalent radii, which at a saddle can be a mere contact. Energies count from the surface before the step, with any arriving gas far away. Atoms' moments are Hirshfeld's. The dipole is the whole cell's, and is positive where its positive end is on top. The room above a site is the mean distance to the inhibitors' nearest heavy atom from points 1.5, 3 and 4.5 Å above it, each counted up to 6 Å. Positions are those of the precursor and the atoms that hold it, with the vacuum along +z.", "rates": "Rates are by transition-state theory, from each named method's energies on r²SCAN+rVV10's structures, with a value for each temperature. The spread is the range of the methods' logarithms. rev-vdW-DF2 and optB88-vdW are close kin, so their agreement shows little. Gases are ideal, with their translation, rigid rotation, symmetry number and spin. Vibrations from the clean face are r²SCAN+rVV10's harmonic ones for the same sort of state without the inhibitor, so they leave out any entropy that crowding takes. Estimated vibrations come from a rule of ours, which turns a gas's rigid motions into soft vibrations and is fitted to calculated ones, so their prefactors are only typical ones. On 919 calculated states, most of them outside that fit, it misses the free energy's thermal part by 12% on average (about 13-fold in a rate at 280 °C), and by far more with bulky ligands, so it's shifted to match a like calculated state where there is one. Every site is taken to cover 0.2 nm², to match the calculated one, to ignore its neighbours and to trap each molecule that strikes it while it's empty. Desorption follows from that by detailed balance. “At once” marks a constant over kT/h, about 10¹³ s⁻¹, where this theory fails and no spread is given. A reaction's rate is how fast an unreacted site is converted for good, if that were its only reaction. A product can fall back until its by-product leaves, or until a further step uses it up, which is assumed to take a second. Only the time that a site spends unreacted is counted, so a rate can exceed that step's. A reaction with no barrier, whose product lies below the bound molecule, is taken straight from the gas, with no wait as that molecule, so its rate is an upper limit. The rate includes the wait for a molecule, so it can't exceed the collisions, and methods that all reach that limit may still differ on the barrier. Tunnelling, other conformers and a weakly bound molecule's free gliding are left out, so the spread isn't the whole error. These are single steps on an ideal face, and not rates of growth."}, "known_errors": ["This method's transition states missed our check against measurements: r²SCAN+rVV10 put 18 of 19, mostly of small molecules on silicon and metals, lower against the gas than experiments do, and was off by 0.38 eV on average (76% of their mean size, or 3.7 decades in a rate at 250 °C), and rev-vdW-DF2 by 0.30 eV (59%). A second check judged r²SCAN+rVV10's mean errors by pass marks that we fixed beforehand. Its measurements are mostly of small molecules, and its desorptions mostly of weakly bound ones, near 200 K. The 55 free-energy barriers to desorption from metals were 22% off, mostly too high, which passes, but is no better than guessing one value for all (rev-vdW-DF2 was 30% off, mostly too low, and misses). Without Au and Ag r²SCAN+rVV10's error is 32%, which would miss. The 31 on bare oxides and graphite were 18% off, which passes (rev-vdW-DF2 was 29% off, and misses). The 20 prefactors of desorption were 1.5 decades off, mostly too high, which only just passes, but is no better than guessing one value for all. The 16 free-energy barriers to a first reaction on metals were 26% off, mostly too low, which misses (rev-vdW-DF2 was 26% off, mostly too low, and misses). The 14 free-energy barriers to a layer's decomposition on metals were 51% off, mostly too high, which misses, and is no better than guessing one value for all (rev-vdW-DF2 was 50% off, and misses). The worst was four times too high, in a perfect layer that left its fragments no free site, and 3 more layers gave no value. The 10 chances that a precursor reacts at a collision were 4.2 decades off, too high in 8, which misses, and is no better than guessing one value for all (rev-vdW-DF2 was 4.0 decades off, too high in 8, and misses). About half of those references are our estimates from the dose that saturates a face, whereas the calculation is for its best site. The 12 chances that H₂ or CH₄ reacts at a collision with a metal were 1.6 decades off, too high in 12, which passes (rev-vdW-DF2 was 1.0 decades off, too high in 10, and passes). The 43 full layers' densities were 27% off, which misses. On metals the outcome was right for 42 of 43 molecules that react on heating, and 18 of 27 that leave whole, which misses. Another 5 of its slowest cases hadn't ended. No rate was checked for a precursor of Mo, Ru or Hf, on a native oxide, or for any precursor on a layer.", "The layer is one packing in a small periodic cell, on an ideal slab, and a missing molecule repeats in every cell. A real layer has a range of gaps, and boundaries and dirt, and can spread aside to make room. A co-reactant can also change it, as by hydrolysing a silane's remaining ligands. So these numbers don't say whether a real film grows. No barrier in a layer has been checked against a measurement.", "Forty cases on layers were searched again, from another seed and with twice the effort. In r²SCAN+rVV10, 76 bound states moved by 0.06 eV on average (5% of the binding), and three were lower by 0.2 to 0.9 eV. 126 reactions' tops moved by 0.15 eV (13% of their mean distance from the gas's level): 12 were lower by 0.2 to 1.3 eV, and 14 higher by 0.2 to 1.0. So the fastest rate at 250 °C moved over a hundredfold on 17 of 75 faces. Both searches share their potentials and their rules for sites, and can miss the same path.", "Outside the rates, energies are electronic ones, extrapolated to no smearing, with no zero-point, thermal or entropy terms and no spin–orbit coupling. They hold for this slab and coverage, and the slab's size wasn't varied for this case.", "These are calculated steps on ideal slabs, and no forecast of whether or where a film grows, even where the methods agree. A rule that we built on such steps called 22 of 50 published cases of selective deposition rightly (44%), where always saying “no selectivity” gets 25."], "on_the_full_layer": {"the_layer_alone": {"room_above_the_roomiest_site_Å": 2.6, "work_function_eV": 3.94, "dipole_e_Å": 0.75}, "binding": {"value": {"quantity": "adsorption energy of the whole precursor, which is negative where it binds", "eV": {"r²SCAN+rVV10": -2.48, "optB88-vdW": -2.01, "rev-vdW-DF2": -1.78}, "agreement": "The slab's 3 methods with dispersion agree on the sign, and span 0.70 eV, or 28% of r²SCAN+rVV10's value."}, "held_by": "bonding of its Cl to the face's Mo and bonding of its Mo to an inhibitor's O", "shortest_distances_Å": {"its Mo to an inhibitor's O": 2.19, "its Cl to the face's Mo": 2.52}, "height_of_its_Mo_above_the_undisturbed_layer's_highest_heavy_atom_Å": 0.3, "bader_charge_of_the_bound_molecule_e": -0.99}, "reactions": [{"sort": "scission of its Mo–Cl bond", "equation": "MoCl₅ → MoCl₄* + Cl*"}, {"sort": "the reaction of a pose as DFT relaxed it", "equation": "MoCl₅ → its products* (Mo–Cl parted)", "outcome": "A pose that the learned potential had reached from the gas, with springs keeping the precursor whole, reacted as DFT relaxed it. No barrier before that pose was searched for.", "values": [{"quantity": "reaction energy with all the products on the surface, from the layer and the gas apart", "eV": {"r²SCAN+rVV10": -2.92, "optB88-vdW": -2.39, "rev-vdW-DF2": -2.15}, "agreement": "The slab's 3 methods with dispersion agree on the sign, and span 0.77 eV, or 26% of r²SCAN+rVV10's value."}], "states": [{"state": "the products on the surface", "energy_eV": -2.92, "height_of_its_Mo_above_the_undisturbed_layer's_highest_heavy_atom_Å": 0.3, "bonded_neighbours_Å": {"Mo131": "O102 2.13, Cl134 2.29, Cl135 2.31, Cl132 2.32, Cl136 2.59, Cl133 2.74, Mo71 3.47"}, "bader_charges_e": {"Mo131": 1.82}, "moments_muB": {"cell": 2.5, "Mo131": 1.99}, "work_function_eV": 5.14, "dipole_e_Å": -0.27}], "positions_Å": {"the products on the surface": "Mo71 7.97 1.58 12.76; Mo75 5.74 3.81 12.70; Mo76 5.39 1.07 12.80; Mo84 8.51 4.28 12.76; O102 9.15 2.69 14.04; Mo131 8.43 2.58 16.04; Cl132 10.15 3.94 16.79; Cl133 6.98 4.56 14.81; Cl134 9.51 0.69 16.75; Cl135 7.05 2.98 17.85; Cl136 6.50 1.14 15.08"}}], "not_searched": ["No further reaction was searched, since in the learned potential the precursor reacts freely with the face itself."], "rates": {"celsius": [250, 400, 550], "gas_pressure_Pa": 10, "log10_collisions_with_a_site_per_second": [4.1, 4.1, 4.0], "the_whole_molecule": {"vibrations": "estimated", "entropy_of_adsorption_J_per_mol_K_at_400_C_and_1_bar": -195, "desorption": {"log10_prefactor_per_second_at_400_C": 18.1, "arrhenius_activation_energy_eV_at_400_C": {"r²SCAN+rVV10": 2.35, "rev-vdW-DF2": 1.64, "optB88-vdW": 1.87}, "log10_rate_constant_per_second": {"r²SCAN+rVV10": [-4.6, 0.5, 3.7], "rev-vdW-DF2": [2.2, 5.8, 8.0], "optB88-vdW": [0.0, 4.1, 6.6], "spread": [6.8, 5.3, 4.3]}}, "log10_share_of_sites_taken_if_it_did_not_react": {"r²SCAN+rVV10": [0.0, 0.0, -0.2], "rev-vdW-DF2": [0.0, -1.7, -3.9], "optB88-vdW": [0.0, -0.3, -2.5], "spread": [0.0, 1.7, 3.7]}}, "reactions": [{"equation": "MoCl₅ → MoCl₄* + Cl*"}, {"equation": "MoCl₅ → its products* (Mo–Cl parted)", "note": "No barrier was found on the path to its product. By r²SCAN+rVV10 at 550 °C its product mostly falls back, so its rate rests on the assumed further step, and would be higher if that is quicker.", "vibrations": "estimated", "log10_rate_of_first_reaching_its_product_per_site_per_second": {"r²SCAN+rVV10": [4.1, 4.1, 4.0], "rev-vdW-DF2": [4.1, 4.1, 4.0], "optB88-vdW": [4.1, 4.1, 4.0], "spread": [0.0, 0.0, 0.0]}, "log10_rate_per_site_per_second_if_it_were_the_only_reaction": {"r²SCAN+rVV10": [4.1, 4.1, 3.0], "rev-vdW-DF2": [4.1, 1.1, -1.7], "optB88-vdW": [4.1, 2.9, -0.2], "spread": [0.0, 3.0, 4.7]}}]}}, "on_the_layer_with_one_molecule_missing": {"the_layer_alone": {"room_above_the_roomiest_site_Å": 2.7, "work_function_eV": 4.01, "dipole_e_Å": 0.69}, "binding": {"value": {"quantity": "adsorption energy of the whole precursor, which is negative where it binds", "eV": {"r²SCAN+rVV10": -4.06, "optB88-vdW": -3.27, "rev-vdW-DF2": -3.1}, "agreement": "The slab's 3 methods with dispersion agree on the sign, and span 0.96 eV, or 24% of r²SCAN+rVV10's value."}, "held_by": "bonding of its Mo to an inhibitor's O, bonding of its Cl to the face's Mo and bonding of its Mo to the face's Mo", "shortest_distances_Å": {"its Cl to the face's Mo": 2.54, "its Mo to an inhibitor's O": 2.09}, "height_of_its_Mo_above_the_undisturbed_layer's_highest_heavy_atom_Å": 0.0, "bader_charge_of_the_bound_molecule_e": -1.25}, "reactions": [{"sort": "scission of its Mo–Cl bond", "equation": "MoCl₅ → MoCl₄* + Cl*", "outcome": "The learned potential found no barrier to the change of bonds, and DFT didn't test that.", "doubts": ["Some of these results are doubtful; see the notes after them."], "values": [{"quantity": "reaction energy with all the products on the surface, from the layer and the gas apart", "eV": {"r²SCAN+rVV10": -4.58, "optB88-vdW": -4.13, "rev-vdW-DF2": -4.15}, "agreement": "The slab's 3 methods with dispersion agree on the sign, and span 0.45 eV, or 10% of r²SCAN+rVV10's value."}], "notes": ["In optB88-vdW the atoms' moments differ much from r²SCAN+rVV10's in the products on the surface.", "In rev-vdW-DF2 the atoms' moments differ much from r²SCAN+rVV10's in the products on the surface."], "states": [{"state": "the products on the surface", "energy_eV": -4.58, "lengths_Å": {"Mo124–Cl125": 3.79, "Mo124–Mo70": 2.83, "Cl125–Mo69": 2.47}, "height_of_its_Mo_above_the_undisturbed_layer's_highest_heavy_atom_Å": -0.8, "bonded_neighbours_Å": {"Mo69": "O109 2.05, Cl125 2.47, 11 Mo at 2.65 to 3.17", "Mo70": "O109 1.98, 11 Mo at 2.64 to 3.18, Cl129 2.67", "Mo124": "O116 2.24, O109 2.31, Cl127 2.34, Cl128 2.34, Cl129 2.45, Cl126 2.54, Mo73 2.77, Mo70 2.83, Mo69 3.12, Mo74 3.19", "Cl125": "Mo69 2.47, Mo68 2.50, Mo87 2.52"}, "bader_charges_e": {"Mo69": 0.49, "Mo70": 0.4, "Mo124": 1.5, "Cl125": -0.53}, "moments_muB": {"cell": 0.85, "Mo69": -0.04, "Mo70": -0.05, "Mo124": 0.88, "Cl125": 0.0}, "work_function_eV": 4.97, "dipole_e_Å": -0.11}], "positions_Å": {"the products on the surface": "Mo68 4.19 11.36 12.77; Mo69 3.81 8.64 12.69; Mo70 3.40 5.85 12.62; Mo72 1.49 10.73 12.61; Mo73 1.20 8.15 12.60; Mo80 3.02 3.24 12.73; Mo87 6.48 9.37 12.69; Mo124 2.28 7.07 14.91; Cl125 4.88 9.80 14.60; Cl126 1.37 9.43 14.93; Cl127 3.83 7.47 16.62; Cl128 0.81 6.65 16.69; Cl129 2.78 4.67 14.93"}, "notes_on_the_results": {"doubts": ["The search moved inhibitors by up to 1.6 Å across the face, and the energies include that. No barrier to those moves was calculated, so the layer may block more than this shows."]}}, {"sort": "the reaction of a pose as DFT relaxed it", "equation": "MoCl₅ → its products* (Mo–Cl parted)", "outcome": "A pose that the learned potential had reached from the gas, with springs keeping the precursor whole, reacted as DFT relaxed it. No barrier before that pose was searched for.", "values": [{"quantity": "reaction energy with all the products on the surface, from the layer and the gas apart", "eV": {"r²SCAN+rVV10": -3.68, "optB88-vdW": -3.15, "rev-vdW-DF2": -3.02}, "agreement": "The slab's 3 methods with dispersion agree on the sign, and span 0.66 eV, or 18% of r²SCAN+rVV10's value."}], "states": [{"state": "the products on the surface", "energy_eV": -3.68, "height_of_its_Mo_above_the_undisturbed_layer's_highest_heavy_atom_Å": -0.1, "bonded_neighbours_Å": {"Mo124": "O109 2.11, O116 2.16, Cl129 2.30, Cl126 2.31, Cl125 2.31, Cl128 2.90, Mo70 3.27, Mo69 3.43"}, "bader_charges_e": {"Mo124": 1.89}, "moments_muB": {"cell": 2.05, "Mo124": 1.71}, "work_function_eV": 5.02, "dipole_e_Å": -0.17}]}], "not_searched": ["No further reaction was searched, since in the learned potential the precursor reacts freely with the face itself."], "note_on_the_rates": "The bound precursor hardly leaves at these temperatures, so its metal is taken up however slowly it then reacts.", "rates": {"celsius": [250, 400, 550], "gas_pressure_Pa": 10, "log10_collisions_with_a_site_per_second": [4.1, 4.1, 4.0], "the_whole_molecule": {"vibrations": "estimated", "entropy_of_adsorption_J_per_mol_K_at_400_C_and_1_bar": -195, "desorption": {"log10_prefactor_per_second_at_400_C": 18.1, "arrhenius_activation_energy_eV_at_400_C": {"r²SCAN+rVV10": 3.92, "rev-vdW-DF2": 2.96, "optB88-vdW": 3.13}, "log10_rate_constant_per_second": {"r²SCAN+rVV10": [-19.8, -11.3, -6.0], "rev-vdW-DF2": [-10.5, -4.1, -0.1], "optB88-vdW": [-12.2, -5.4, -1.1], "spread": [9.3, 7.2, 5.9]}}, "log10_share_of_sites_taken_if_it_did_not_react": {"r²SCAN+rVV10": [0.0, 0.0, 0.0], "rev-vdW-DF2": [0.0, 0.0, 0.0], "optB88-vdW": [0.0, 0.0, 0.0], "spread": [0.0, 0.0, 0.0]}}, "reactions": [{"equation": "MoCl₅ → MoCl₄* + Cl*", "note": "No barrier was found on the path to its product, so its rate is an upper limit.", "vibrations": "from the clean face and estimated", "log10_chance_that_a_colliding_molecule_reacts_before_it_leaves": {"r²SCAN+rVV10": [0.0, 0.0, 0.0], "rev-vdW-DF2": [0.0, 0.0, 0.0], "optB88-vdW": [0.0, 0.0, 0.0], "spread": [0.0, 0.0, 0.0]}, "log10_rate_per_site_per_second_if_it_were_the_only_reaction": {"r²SCAN+rVV10": [4.1, 4.1, 4.0], "rev-vdW-DF2": [4.1, 4.1, 4.0], "optB88-vdW": [4.1, 4.1, 4.0], "spread": [0.0, 0.0, 0.0]}}, {"equation": "MoCl₅ → its products* (Mo–Cl parted)", "note": "No barrier was found on the path to its product. By r²SCAN+rVV10 at 250 °C its product mostly falls back, so its rate rests on the assumed further step, and would be higher if that is quicker.", "vibrations": "estimated", "log10_rate_per_site_per_second_if_it_were_the_only_reaction": {"r²SCAN+rVV10": [-3.7, -2.8, -2.3], "rev-vdW-DF2": [-0.8, -0.6, -0.5], "optB88-vdW": [-1.1, -0.9, -0.7], "spread": [2.9, 2.2, 1.8]}}]}}, "run_times": ["annealing of the layer with the learned potential PET-MAD and D3(BJ), 2 runs (123 to 130 atoms): 388 to 445 s each on 16 vCPUs (AMD EPYC).", "search for the precursor's poses on the layer with the learned potential PET-MAD and D3(BJ), 2 runs (129 to 136 atoms): 816 to 1,019 s each on 16 vCPUs (AMD EPYC).", "search for the precursor's reaction in the layer with the learned potential PET-MAD and D3(BJ), 2 runs (129 to 136 atoms): 2,679 to 3,659 s each on 16 vCPUs (AMD EPYC).", "r²SCAN+rVV10 relaxation of a molecule in the DFT code, with the learned potential PET-MAD choosing the steps (6 atoms): 104 s on 8 vCPUs (AMD EPYC).", "r²SCAN+rVV10 single point of a molecule in the DFT code, with a search for lower electronic states (6 atoms): 59 s on 8 vCPUs (AMD EPYC).", "r²SCAN+rVV10 relaxation, with the learned potential PET-MAD choosing the steps, 9 runs (129 to 136 atoms): 583 to 2,620 s each on 32 vCPUs (AMD EPYC, Intel Xeon).", "anneals by molecular dynamics, and relaxations with a learned potential, and not DFT, 4 runs (129 to 136 atoms): 116 to 168 s each on one shared H100.", "r²SCAN+rVV10 single point, with a search for lower electronic states, 7 runs (129 to 136 atoms): 467 to 765 s each on 32 vCPUs (AMD EPYC, Intel Xeon).", "r²SCAN+rVV10 relaxation, with the learned potential PET-MAD choosing the steps, 3 runs (123 to 130 atoms): 78 to 767 s each on 16 vCPUs (AMD EPYC).", "r²SCAN+rVV10 single point, with a search for lower electronic states, 2 runs (123 to 130 atoms): 1,254 to 1,675 s each on 16 vCPUs (AMD EPYC, Intel Xeon).", "r²SCAN+rVV10 search for a saddle in the DFT code, with the learned potential PET-MAD choosing the steps, 2 runs (136 atoms): 2,702 to 4,025 s each on 32 vCPUs (AMD EPYC, Intel Xeon).", "rev-vdW-DF2 single point, with a search for lower electronic states, 2 runs (123 to 130 atoms): 651 to 871 s each on 16 vCPUs (AMD EPYC).", "optB88-vdW single point, with a search for lower electronic states, 2 runs (123 to 130 atoms): 790 to 1,023 s each on 16 vCPUs (AMD EPYC).", "rev-vdW-DF2 single point of a molecule in the DFT code, with a search for lower electronic states (6 atoms): 35 s on 8 vCPUs (AMD EPYC).", "optB88-vdW single point of a molecule in the DFT code, with a search for lower electronic states (6 atoms): 36 s on 8 vCPUs (AMD EPYC).", "rev-vdW-DF2 single point, with a search for lower electronic states, 7 runs (129 to 136 atoms): 306 to 671 s each on 32 vCPUs (AMD EPYC, Intel Xeon).", "optB88-vdW single point, with a search for lower electronic states, 7 runs (129 to 136 atoms): 262 to 564 s each on 32 vCPUs (AMD EPYC, Intel Xeon)."]}